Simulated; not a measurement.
{"formula": "Tl3Bi2NpS6", "space_group": "C2/m", "property": "effective masses", "method": {"name": "r²SCAN+rVV10 without spin–orbit coupling or phonons, as the bare bands' conductivity masses, averaged over each edge's carriers at 300 K", "program": "The DFT code and BoltzTraP2 26.3.1"}, "notes": ["A carrier's mass is the harmonic mean over directions.", "The distance to the next band is the least at one k-point, among the states within 0.1 eV of the edge.", "The masses are averaged over magnetic domains.", "The moments are held in their order, which a real crystal may have lost at 300 K. Another order, even of nearly the same energy, can halve or double a heavy mass.", "In reality an actinide's 5f bands are much changed by spin–orbit coupling and by correlation, which are left out, so the figures for any edge that is made of them are only a rough guide.", "The remaining notes are on the crystal's structure and ground state.", "A partly filled 5f shell has several states in r²SCAN, and a calculation can end in one that is up to 0.1 eV per atom above the lowest, with another gap and another ranking of the magnetic orders.", "The ground state's moments on neptunium are the spins alone, without the orbital moments that spin–orbit coupling brings. The real moments on neptunium, and their order, may be quite different, or they may vanish.", "r²SCAN puts the filled 5f levels of neptunium too high and the empty ones too low, so the real gap may be much wider than r²SCAN's.", "The ground state's two gaps alone don't show whether spin–orbit coupling has inverted the bands.", "With spin–orbit coupling a gap in r²SCAN+rVV10 is usually too narrow, unless the bands are inverted, so it needn't be nearer the real one than the gap without.", "r²SCAN+rVV10 can choose the wrong magnetic order, or give one to a crystal that really has none."], "caution": "Some of these results are doubtful; see the notes after them.", "values": {"electron_mass_mₑ": 0.29, "electron_masses_by_direction_mₑ": {"at 7° from [10−1]": 0.17, "along b": 0.42, "at 12° from [101]": 0.43}, "electron_density_of_states_mass_mₑ": 0.32, "effective_density_of_conduction_states_at_300_K_per_cm3": 4.6e+18, "distance_to_the_next_conduction_band_of_its_spin_eV": 0.68, "hole_mass_mₑ": 15, "hole_masses_by_direction_mₑ": {"along b": 8.6, "at 13° from [101]": 20, "at 17° from [10−1]": 33}, "hole_density_of_states_mass_mₑ": 8.8, "effective_density_of_valence_states_at_300_K_per_cm3": 6.5e+20, "distance_to_the_next_valence_band_of_its_spin_eV": 0.11}, "structure": {"cell": {"a": 7.147, "b": 12.285, "c": 7.735, "beta": 107.63}, "sites": [["Tl", "2a", 0, 0, 0], ["Tl", "4g", 0, 0.3332, 0], ["Bi", "4h", 0, 0.1666, 0.5], ["Np", "2d", 0, 0.5, 0.5], ["S", "4i", 0.2357, 0, 0.7074], ["S", "8j", 0.2368, 0.3345, 0.71]], "relaxed_in": "r²SCAN+rVV10", "starting_structure": "a calculated one from the Alexandria database"}, "ground_state": {"method": "r²SCAN+rVV10", "program": "dft", "energy_above_hull_meV_per_atom": 10, "magnetic_order": "antiferromagnetic", "kind_of_order_is_decided_in_this_method": false}, "notes_on_the_results": {"notes": ["Spin–orbit coupling, which is left out, takes much of r²SCAN+rVV10's gap, so the real masses may be far from these, and even several times lighter.", "The gap of these bands, 0.43 eV, is well under HSE06's, 1.23, so a light band's mass is probably too light.", "The magnetic cell is twice as large as the crystal's primitive cell. That folds the bands, so the next band can be the same one, brought from another wavevector.", "The remaining notes are on the crystal's structure and ground state.", "The magnetic order is undecided, since the lowest states are too close to rank with confidence."], "on_the_method": {"known_error": "We have no test on magnets or on bands as narrow as its holes', whose masses depend strongly on the functional, and whose real carriers often hop as small polarons."}}, "run_times": {"this_property": ["r²SCAN+rVV10 single point with band energies, 6 runs (24 atoms, 90 k-points, spin-polarised): from 7.8 min (bands at 279 k-points) to 11 min (bands at 262 k-points) on 16 vCPUs (Intel Xeon), summing to 56 min.", "BoltzTraP2, band interpolation and Boltzmann transport (24 atoms, 10 bands, 741 irreducible k-points): 25 s on 4 vCPUs (Intel Xeon).", "Together these used 15 vCPU-hours."]}}